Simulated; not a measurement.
{"formula": "MnNi14Cu", "space_group": "P4/mmm", "property": "magnetocrystalline anisotropy and orbital moments", "method": {"name": "r²SCAN with spin–orbit coupling, in the projected form, by second variation, summed by tetrahedra", "program": "dft", "known_error": "On 20 ferromagnetic metals in our tests, given their measured structures and orders, it had the measured easy direction for 16 and the anisotropy constant within a factor of two for 10, but another order can reverse its sign. r²SCAN has no unique form for spins that can tilt. On 60 random magnets with small cells, in the DFT code but with smearing, older PAW data and coarser k-meshes, the spin–orbit part in its multicollinear form, which we trust less, differed from the projected form's by a median of 21%, and had the other sign for 6. In the projected form, second variation came within 10% of self-consistent runs for 56 of the 58 of those that had both."}, "notes": ["The anisotropy is for 0 K, and includes the dipolar energy. We haven't tested the orbital moments against measurements.", "An element's sites are numbered as they come in the structure.", "The remaining notes are on the crystal's structure and ground state.", "r²SCAN can give a metal moments that are too large, or that the real one lacks, and can choose the wrong order."], "structure": {"cell": {"a": 4.954, "c": 6.995}, "sites": [["Mn", "1a", 0, 0, 0], ["Ni", "1b", 0, 0, 0.5], ["Ni", "1d", 0.5, 0.5, 0.5], ["Ni", "2e", 0, 0.5, 0.5], ["Ni", "2f", 0, 0.5, 0], ["Ni", "8r", 0.251, 0.251, 0.2545], ["Cu", "1c", 0.5, 0.5, 0]], "relaxed_in": "r²SCAN", "starting_structure": "a calculated one from the Alexandria database"}, "values": {"anisotropy_constant_MJ_per_m3": -0.27, "anisotropy_energy_meV_per_magnetic_atom": -0.019, "easy_plane_at_right_angles_to": "c", "direction_is_clear_of_the_k_point_error": true, "field_that_turns_it_out_of_the_plane_T": 0.76, "spin_magnetisation_T": 0.9, "orbital_moments_μB": {"spins along c": {"Mn": 0.014, "Ni1": 0.066, "Ni2": 0.053, "Ni3": 0.052, "Ni4": 0.039, "Ni5": 0.047}, "spins along a": {"Mn": 0.016, "Ni1": 0.06, "Ni2": 0.067, "Ni3": 0.046, "Ni4": 0.047, "Ni5": 0.046}}}, "ground_state": {"method": "r²SCAN", "program": "dft", "energy_above_hull_meV_per_atom": 24, "magnetic_order": "ferromagnetic"}, "notes_on_the_results": {"notes": ["Spin–orbit coupling is added to the collinear state by second variation. In r²SCAN the spin moments within atomic spheres are Mn 3.51, Ni1 0.91, Ni2 0.78, Ni3 0.76, Ni4 0.72, Ni5 0.74 μB. The magnetic atoms are taken to be those of Mn, Ni1, Ni2, Ni3, Ni4 and Ni5.", "The spins lie in the plane at right angles to c. Along c they cost 0.0194 meV per magnetic atom more, so K = −0.271 MJ/m³, to within about 0.055 from the k-points and how they are summed.", "In meV per magnetic atom, the energy along a less that along c is made of −0.0120 from spin–orbit coupling in second variation with smearing, −0.0079 from removing the smearing and +0.0005 from the dipolar fields between the atoms (without a sample's shape). Half the change in each element's spin–orbit energy is Mn −0.0026, Ni −0.0097, Cu +0.0007. That splits what two elements cause together equally between them, and would add up to the first part if second order were exact. The shares leave out what removing the smearing adds, so they are at best a rough guide to which element causes the anisotropy.", "Orbital moments are means over a site's atoms, projected on orthogonalised (Löwdin) atomic orbitals, in second variation, and positive where parallel to the atom's spin.", "As a magnet it has no easy axis, and so no magnetic hardness.", "The dipolar part is summed over the spin density of the run without spin–orbit coupling. It leaves out each atom's field on itself, taking an atom to be all the points that lie nearest to it.", "In its projected form, r²SCAN sees the spin density only along the direction that is being tested, so a tilt of the spins away from that direction has no exchange field.", "The finest k-mesh has 1,728 points. The directions' energies are summed on it by tetrahedra, which have no smearing but converge more slowly with the k-mesh. The density, the spin and orbital moments and the elements' shares have a Gaussian smearing of 0.1 eV. The PAW data and the cutoff, of 528 eV, are the defaults of the DFT code."]}, "run_times": {"this_property": ["r²SCAN single point (16 atoms, 216 k-points, spin-polarised): 56 s on 8 vCPUs (Intel Xeon).", "NumPy and SciPy, dipolar sum over the spin density: 11 s on 8 vCPUs (Intel Xeon).", "r²SCAN single point with force-theorem magnetic anisotropy, continued from the converged state (16 atoms, 216 k-points, 1,728-point k-mesh for the non-self-consistent bands, spin-polarised): 7.5 min on 8 vCPUs (Intel Xeon).", "Together these used 69 vCPU-minutes."]}}